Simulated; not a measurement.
{"formula": "BaGa2Si2O8", "space_group": "C2/c", "property": "point defect", "of": {"defect": "Sn on Ga's site", "site": ["Ga", "8f", 0.0762, 0.1239, 0.534]}, "method": {"name": "HSE06 supercell at one k-point, with the atoms held where r²SCAN left them after a search in PBEsol, and corrected for its size", "program": "VASP 6.6.1, with our DFT code for the band gap and the permittivities, and pydefect 0.10.1 for the correction", "known_error": "Twenty donors' levels were 0.13 eV from measured ones on average, but the eight deeper than 0.1 eV were 0.3 off and the worst 1.2."}, "notes": ["Charges from +1 to −1 were calculated, in a supercell of 104 atoms whose images lie 12.0 Å apart. There, at one mean-value k-point, away from Γ, VASP relaxed twelve defect structures with PBEsol, and then, with r²SCAN, the best at each charge that the defect held. A relaxation stops, often at its first step in the second functional, once it is predicted to gain under 4 meV more in the first or 8 meV in the second, and that gain is counted. One that runs out of steps may have up to 50 meV left. The size correction (after Kumagai and Oba) uses a static permittivity of 6.3 to 9.7 by axis. Of two sites it is on the one that is lowest at a charge of +1, by 0.29 eV in PBEsol. Its other charges were started only there, and on another site its levels may differ.", "Only the nearest neighbours are listed, so longer bonds may be left out.", "The remaining notes are on the crystal's structure and ground state.", "A real form can lie above another if it is made at high pressure or temperature. DFT can also misrank two forms, as r²SCAN puts rutile above anatase, and hcp Co above bcc.", "The gap in r²SCAN is typically 20 to 30% too narrow, by our tests."], "caution": "Some of these results are doubtful; see the notes after them.", "values": {"host_band_gap_eV": 6.0, "stable_charges": [1, 0, -1], "transition_levels": [{"charges": "+1/0", "above_valence_band_eV": 4.28, "below_conduction_band_eV": 1.72}, {"charges": "0/-1", "above_valence_band_eV": 4.3, "below_conduction_band_eV": 1.7}]}, "structure": {"cell": {"a": 13.497, "b": 13.243, "c": 8.75, "beta": 100.86}, "sites": [["Ba", "8f", 0.1861, 0.2499, 0.2157], ["Ga", "8f", 0.0762, 0.1239, 0.534], ["Ga", "8f", 0.1301, 0.434, 0.886], ["Si", "8f", 0.0766, 0.3621, 0.5204], ["Si", "8f", 0.1444, 0.0706, 0.9046], ["O", "8f", 0.0447, 0.3676, 0.9917], ["O", "8f", 0.0604, 0.1172, 0.9967], ["O", "8f", 0.1072, 0.2496, 0.4689], ["O", "8f", 0.1159, 0.4308, 0.3894], ["O", "8f", 0.1353, 0.051, 0.3984], ["O", "8f", 0.1376, 0.3838, 0.6951], ["O", "8f", 0.1425, 0.1187, 0.7341], ["O", "8f", 0.2499, 0.1159, 0.0043]], "relaxed_in": "r²SCAN", "starting_structure": "a measured one from the Crystallography Open Database"}, "ground_state": {"method": "r²SCAN", "program": "our DFT code", "energy_above_hull_meV_per_atom": 10, "magnetic_order": "none"}, "notes_on_the_results": {"notes": ["VASP then ran HSE06 on three of the defect's structures and on the perfect cell, with the atoms held. Those are the states that were stable in r²SCAN or might become so, and the hybrid hasn't tested any other charge. The valence-band top is the perfect cell's highest level, moved by r²SCAN's step from its k-point to the true top, and the gap of 6.0 eV is HSE06's by our DFT code.", "As the Fermi level rises through the gap, the defect's charge goes from +1 to 0, then −1. (+1/0) lies 4.28 eV above the valence-band top and 1.72 eV below the conduction-band bottom. (0/−1) lies 4.30 eV above the valence-band top and 1.70 eV below the conduction-band bottom.", "Counting from the valence-band top, the study from r²SCAN's energies, in the same gap, has (+1/−1) at 4.18 eV.", "At a charge of +1, it has 5 O at 1.94 to 2.27 Å, where Ga had 4 O at 1.82 Å. At a charge of 0, with one unpaired electron and 44% of the atoms' spin on one Sn, it has 4 O at 2.02 to 2.09 Å, where Ga had 4 O at 1.82 Å, and lies 0.3 Å off the site. At a charge of −1, it has 4 O at 2.10 to 2.40 Å, where Ga had 4 O at 1.82 Å, and lies 0.6 Å off the site, and one O atom has moved 1.1 Å off its site.", "The charge 0 is stable by only 0.01 eV, which is within this method's error, so it may not be stable at all. HSE06 often makes so wide a gap too narrow, by a few tenths of an eV or, in the widest, by over 2 eV, so levels may lie further from one edge or both than is given, and one just inside the true gap may be missed.", "The remaining notes are on the crystal's structure and ground state.", "The crystal lies 10 meV per atom above another structure of this formula, one built by analogy with a form of BaAl₂Si₂O₈, in space group P2_1/c."]}, "run_times": {"this_property": ["Our DFT code, r²SCAN single point (52 atoms, 18 k-points): 15 s on 16 vCPUs (AMD EPYC).", "Our DFT code, HSE06 single point (52 atoms, 8 k-points): 4.4 min on 32 vCPUs (AMD EPYC).", "Our DFT code, r²SCAN single point with band energies (52 atoms, 30 k-points, bands at 4 k-points): 23 s on 16 vCPUs (AMD EPYC).", "Our DFT code, r²SCAN DFPT Γ-point phonons, permittivity and Born charges with their ground state (52 atoms, 18 k-points, further k-points of its own for the field's response): 5.2 min on 16 vCPUs (Intel Xeon).", "pydefect, finite-size charge corrections, 13 runs: 2 to 3 s each on 4 vCPUs, summing to 28 s.", "Its runs, timed or not, include those on the perfect crystal, and the semilocal search for the defect's structures."]}}